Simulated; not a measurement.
{"formula": "K2CrZr2S6", "space_group": "C2/m", "property": "relaxed structure and formation energy", "method": {"name": "r²SCAN", "program": "dft", "known_error": "On magnetic metals in our tests, it missed measured formation enthalpies by 0.08 eV per atom and volumes by 2% on average. Its competing phases and elements may have used any of our builds. Put on one zero, their energies agreed within 0.13 meV per atom in nine of ten, but about one magnetic run in fifty ended in another state."}, "notes": ["A learned potential took the relaxation's first steps, and DFT finished it. No distortion of lower symmetry was looked for, except any that an order of spins or orbitals brings, so the crystal may be unstable against one.", "The hull is built from a list of measured and predicted phases of these elements, in the same method. Most of those were relaxed by a learned potential and then loosely by DFT, which in a few left the potential's cell as it was.", "In our tests the cohesive energies of 22 transition metals missed by 0.4 eV per atom on average, and a compound carries its elements' errors in proportion.", "The states at the Fermi level are averaged over about 0.1 eV.", "A label such as S1 counts that element's sites, in the structure's order.", "The formation energy is relative to bcc K, antiferromagnetic bcc Cr, ω-Zr (lower in r²SCAN than its usual form) and orthorhombic S₈.", "Our list of phases has no other structure of this formula, so none was compared.", "Without a U, r²SCAN can turn an insulating sulfide or selenide with moments into a metal, as r²SCAN did GaV₄S₈ in our tests, though most such metals had no gap in HSE06 either.", "r²SCAN can give a metal moments that are too large, or that the real one lacks, and can choose the wrong order.", "r²SCAN puts the magnetic metals Cr, Fe and Co too low in energy beside many of their compounds, so this crystal's energy above the hull may be too high."], "caution": "Some of these results are doubtful; see the notes after them.", "values": {"formation_energy_eV_per_atom": -1.623, "energy_above_hull_meV_per_atom": 19, "cohesive_energy_eV_per_atom": 4.74, "band_gap_eV": 0.0, "states_at_fermi_level_per_eV_per_atom": 0.34, "unenhanced_sommerfeld_coefficient_mJ_per_K2_per_mol_of_atoms": 0.79, "density_g_per_cm3": 3.22, "volume_Å3_per_atom": 23.64, "magnetic_order": "antiferromagnetic", "kind_of_order_is_decided_in_this_method": false, "net_moment_μB_per_formula_unit": 0.0, "dimensions_of_bonding": 3, "is_polar": false, "nearest_neighbours_Å": {"Cr–S": 2.46, "Zr–S": 2.58, "K–S": 3.13}, "neighbours": {"K": "6 S (2 at 3.13, 2 at 3.15 and 2 at 3.17 Å)", "Cr": "6 S at 2.46 Å [CrS₆ octahedron]", "Zr": "6 S (2 at 2.58 and 4 at 2.59 Å) [ZrS₆ octahedron, angles 85 to 93°]", "S1": "1 Cr at 2.46 Å, 2 Zr at 2.58 Å and 2 K at 3.13 Å", "S2": "1 Cr at 2.46 Å, 2 Zr at 2.59 Å and 2 K at 3.15 and 3.17 Å"}, "shortest_distances_of_other_pairs_Å": {"K–K": 3.6, "Cr–Zr": 3.64, "Zr–Zr": 3.64}, "lowest_mixture_of_other_formulas": [{"formula": "KZr2S4", "space_group": "Pmmn", "share_of_atoms": 0.489, "formation_energy_eV_per_atom": -1.858, "structure_is_by_analogy": true}, {"formula": "KCr3S5", "space_group": "C2/m", "share_of_atoms": 0.252, "formation_energy_eV_per_atom": -1.182, "structure_is_from": "the Materials Project"}, {"formula": "K2ZrS3", "space_group": "C2/m", "share_of_atoms": 0.252, "formation_energy_eV_per_atom": -1.727, "structure_is_by_analogy": true}, {"formula": "Cr", "share_of_atoms": 0.007}], "energy_above_that_mixture_meV_per_atom": 19}, "structure": {"cell": {"a": 6.332, "b": 10.906, "c": 7.842, "beta": 106.18}, "sites": [["K", "4g", 0, 0.171, 0], ["Cr", "2c", 0, 0, 0.5], ["Zr", "4h", 0, 0.3333, 0.5], ["S", "4i", 0.2518, 0, 0.3106], ["S", "8j", 0.2257, 0.1581, 0.6901]], "relaxed_in": "r²SCAN", "before_relaxation": {"source": "a calculated one from the Alexandria database", "space_group": "C2/m", "cell": {"a": 6.319, "b": 10.874, "c": 7.919, "beta": 106.15}, "sites": [["K", "4g", 0, 0.1711, 0], ["Cr", "2c", 0, 0, 0.5], ["Zr", "4h", 0, 0.3325, 0.5], ["S", "4i", 0.2501, 0, 0.3109], ["S", "8j", 0.2263, 0.157, 0.6907]]}}, "notes_on_the_results": {"notes": ["Through its 6 S, Cr shares edges with 6 Zr. Through its 6 S, Zr shares edges with 3 Cr and 3 Zr. That count leaves out K.", "The magnetic order is undecided, since the lowest states are too close to rank with confidence.", "Its Fermi level lies about 0.5 eV above a gap of about 1.4 eV, with 2 electrons between them for every 22 atoms."]}, "run_times": {"relaxation_and_ground_state": ["The learned potential PET-OMat, first guess at the structure, which DFT may not use (11 atoms): 9 s on 4 vCPUs (AMD EPYC).", "r²SCAN single point, 2 runs (11 atoms): 16 s (192 k-points, light settings) and 17 s (45 k-points, spin-polarised) on 4 vCPUs.", "r²SCAN single point, 11 runs (spin-polarised): from 11 s (11 atoms, 192 k-points, light settings) to 48 s (22 atoms, 192 k-points) on 16 vCPUs (Intel Xeon), summing to 4.6 min.", "r²SCAN relaxation (11 atoms, 180 k-points, spin-polarised, 6 steps): 36 s on 16 vCPUs (Intel Xeon).", "r²SCAN single point with band energies (22 atoms, 192 k-points, bands at 133 k-points, spin-polarised): 2.3 min on 16 vCPUs (Intel Xeon).", "Together these used 2.0 vCPU-hours."]}}